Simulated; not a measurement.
{"formula": "IrSn", "space_group": "P6_3/mmc", "property": "relaxed structure and formation energy", "method": {"name": "r²SCAN", "program": "our DFT code", "known_error": "On alloys and other crystals with few anions or none in our tests, it missed measured formation enthalpies by 0.05 eV per atom and volumes by 1.5% on average. Its competing phases and elements may have used any of our builds. Put on one zero, their energies agreed within 0.13 meV per atom in nine of ten, but about one magnetic run in fifty ended in another state."}, "notes": ["A learned potential took the relaxation's first steps, and DFT finished it. No distortion of lower symmetry was looked for, except any that an order of spins or orbitals brings, so the crystal may be unstable against one.", "The values with spin–orbit coupling rest on a further run, with no atom moved. All the others leave it out. In our tests on six compounds, our DFT code and VASP differed by 0.01 eV per atom on average in the coupling's effect on the formation energy.", "The hull is built from a list of measured and predicted phases of these elements, in the same method. Most of those were relaxed by a learned potential and then loosely by DFT, which in a few left the potential's cell as it was.", "In our tests the cohesive energies of 22 transition metals missed by 0.4 eV per atom on average, and a compound carries its elements' errors in proportion.", "The states at the Fermi level are averaged over about 0.1 eV.", "The formation energy is relative to fcc Ir and grey Sn.", "r²SCAN puts grey tin, the reference for Sn, about 0.1 eV per atom too far below white tin, the metal (against the real difference in Mehl et al., arXiv:2010.07168). So a metal's formation energy can be about 0.1 eV too high for each Sn atom, as our fit to measured intermetallics also finds, with a wide scatter. That changes its energy above the hull only where elemental Sn is a competing phase."], "values": {"formation_energy_eV_per_atom": -0.253, "energy_above_hull_meV_per_atom": 0, "cohesive_energy_eV_per_atom": 5.45, "band_gap_eV": 0.0, "states_at_fermi_level_per_eV_per_atom": 0.37, "unenhanced_sommerfeld_coefficient_mJ_per_K2_per_mol_of_atoms": 0.87, "density_g_per_cm3": 13.3, "volume_Å3_per_atom": 19.41, "magnetic_order": "none", "formation_energy_with_spin_orbit_eV_per_atom": -0.228, "band_gap_with_spin_orbit_eV": 0.0, "states_at_fermi_level_with_spin_orbit_per_eV_per_atom": 0.41, "dimensions_of_bonding": 3, "is_polar": false, "nearest_neighbours_Å": {"Ir–Sn": 2.7}, "neighbours": {"Ir": "6 Sn at 2.70 Å and 2 Ir at 2.82 Å", "Sn": "6 Ir at 2.70 Å [distorted trigonal prism]"}, "shortest_distances_of_other_pairs_Å": {"Sn–Sn": 3.64}, "lowest_mixture_of_other_formulas": [{"formula": "Ir5Sn7", "space_group": "I4mm", "share_of_atoms": 0.857, "formation_energy_eV_per_atom": -0.272, "structure_is_from": "the Materials Project"}, {"formula": "Ir", "share_of_atoms": 0.143}], "energy_above_that_mixture_meV_per_atom": -20}, "measured": ["Measured at an unlisted temperature: a = 3.980 Å and c = 5.556 Å (Zeitschrift für Metallkunde 37, 137, 1946; COD 1522618). Cells that old were often given in kX units, and so may be 0.2% too short. The relaxed volume is 1.9% larger.", "Measured: volume 19.05 Å³/atom (diffraction)."], "structure": {"cell": {"a": 3.99, "c": 5.634}, "sites": [["Ir", "2a", 0, 0, 0], ["Sn", "2c", "1/3", "2/3", 0.25]], "relaxed_in": "r²SCAN", "before_relaxation": {"source": "a calculated one from the Open Quantum Materials Database", "space_group": "Pnma", "cell": {"a": 5.689, "b": 4.017, "c": 6.943}, "sites": [["Ir", "4c", 0.0026, 0.25, 0.2405], ["Sn", "4c", 0.2355, 0.25, 0.5838]]}}, "notes_on_the_results": {"notes": ["The crystal's relaxation began in space group Pnma with 8 atoms in the primitive cell, and ended within 0.03 Å of the higher symmetry of space group P6_3/mmc.", "Learned potentials relaxed some other structures of this formula and put them higher, and DFT didn't calculate them. The nearest are in space groups P6/mmm and P2_13, and are estimated to lie about 70 and 165 meV per atom higher.", "The relaxed crystal is itself among the listed phases, one from the Materials Project, and the Materials Project or the COD lists a sample in its space group.", "No lower state came from starting with parallel spins."]}, "run_times": {"relaxation_and_ground_state": ["The learned potential PET-MAD, first guess at the structure, which DFT may not use (8 atoms): 13 s on 4 vCPUs (AMD EPYC).", "Our DFT code, r²SCAN single point, 8 runs: from 6 s (4 atoms, 144 k-points, spin-polarised) to 31 s (8 atoms, 200 k-points, spin-polarised, light settings) on 4 vCPUs (Intel Xeon), summing to 1.7 min.", "Our DFT code, r²SCAN relaxation, 3 runs: from 7 s (4 atoms, 3,468 k-points, 3 steps) to 19 s (8 atoms, 540 k-points, 5 steps) on 16 vCPUs, summing to 37 s.", "Our DFT code, r²SCAN relaxation (4 atoms, 700 k-points, 3 steps): 8 s on 4 vCPUs (Intel Xeon).", "Our DFT code, r²SCAN single point with band energies (4 atoms, 700 k-points, bands at 251 k-points): 12 s on 4 vCPUs (Intel Xeon).", "Our DFT code, r²SCAN single point with density of states (4 atoms, 2,250 k-points): 19 s on 4 vCPUs (Intel Xeon).", "Our DFT code, r²SCAN+SOC single point with density of states (4 atoms, 2,250 k-points): 11 s on 16 vCPUs (AMD EPYC).", "Together these used 23 vCPU-minutes."]}}